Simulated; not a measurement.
{"material": "amorphous Ge₂₃Te₄₈Se₂₉", "nominal_atomic_percent": {"Ge": 23.0, "Se": 29.0, "Te": 48.0}, "how_its_cells_were_made": "A learned potential (a NEP) cooled 6 melts of about 100 atoms (starting temperature 1200 K) at 0.7 K/ps, under 0.3 GPa, and another, PET-MAD, annealed them. VASP, in r²SCAN+rVV10 without spin, then relaxed each glass's atoms and volume at 0 K. The melts were cooled under a load, which was chosen to bring six trial glasses near their measured densities. So fast a quench leaves more disorder than a real glass has, and the composition may really crystallise or unmix.", "cell": "Number 3 of 6. One cell's values scatter about the glass's.", "atoms_in_the_cell": {"Ge": 23, "Se": 29, "Te": 48}, "structure": {"method": "A learned potential's quench, last relaxed in r²SCAN+rVV10 by our DFT code.", "cubic_cell_side_angstrom": 15.026, "positions_angstrom": {"Ge": [[2.24, 5.13, 13.03], [10.63, 5.46, 1.14], [7.42, 8.72, 7.25], [11.57, 0.04, 2.84], [6.89, 5.33, 0.95], [6.33, 3.15, 9.69], [1.77, 6.88, 5.32], [6.09, 8.35, 10.87], [6.83, 3.8, 13.35], [12.57, 2.81, 4.91], [8.82, 14.73, 5.07], [13.49, 5.95, 3.49], [3.76, 12.89, 4.34], [0.23, 2.97, 8.65], [7.81, 5.79, 9.13], [13.49, 9.54, 11.31], [14.46, 13.66, 0.84], [7.76, 0.53, 7.9], [8.07, 14.06, 11.45], [3.7, 3.78, 3.8], [3.03, 8.68, 12.56], [14.44, 5.99, 10.48], [4.91, 9.31, 4.57]], "Se": [[5.59, 5.14, 8.54], [0.17, 8.24, 10.3], [5.47, 2.59, 11.79], [8.77, 6.64, 0.23], [6.34, 9.29, 2.69], [7.86, 6.8, 11.27], [14.18, 3.68, 3.33], [8.68, 3.6, 9.49], [8.97, 1.77, 6.28], [4.4, 12.45, 2.08], [5.58, 7.65, 6.17], [1.97, 7.36, 14.19], [13.85, 0.43, 2.26], [6.6, 2.95, 0.55], [9.23, 0.3, 9.77], [5.58, 1.29, 8.43], [2.96, 4.88, 5.81], [8.48, 10.26, 5.82], [10.72, 2.2, 3.49], [14.42, 6.82, 5.49], [12.05, 9.0, 6.15], [2.03, 2.45, 10.14], [6.72, 9.94, 9.2], [14.82, 4.75, 12.41], [0.7, 5.29, 8.59], [4.78, 11.33, 5.83], [9.01, 6.96, 7.49], [7.4, 13.56, 6.66], [6.05, 3.55, 4.18]], "Te": [[13.9, 0.1, 10.9], [10.28, 2.96, 0.36], [13.54, 0.62, 5.99], [1.87, 14.29, 0.14], [14.13, 7.48, 1.49], [1.81, 11.0, 12.51], [5.64, 13.24, 10.86], [1.16, 10.34, 6.05], [3.16, 5.38, 1.83], [2.66, 8.48, 3.44], [12.9, 1.05, 13.26], [14.41, 10.32, 13.66], [13.34, 11.49, 9.52], [4.75, 0.19, 5.03], [5.49, 9.51, 13.14], [2.18, 1.55, 13.69], [9.97, 14.31, 0.94], [1.11, 13.2, 4.67], [0.37, 11.53, 1.93], [11.84, 5.9, 10.17], [9.84, 12.12, 11.61], [10.88, 6.07, 3.69], [13.17, 10.33, 4.17], [12.84, 5.79, 14.8], [2.85, 1.37, 3.33], [12.48, 13.49, 14.12], [12.0, 4.44, 6.92], [1.38, 14.14, 7.39], [11.13, 13.5, 4.95], [11.17, 11.1, 2.4], [7.73, 15.01, 2.7], [1.47, 3.71, 0.38], [7.42, 0.05, 13.76], [6.01, 12.55, 13.52], [11.34, 9.47, 0.03], [3.77, 7.15, 10.55], [0.87, 2.06, 6.28], [6.86, 11.93, 2.55], [11.21, 8.36, 11.4], [5.44, 5.94, 13.9], [0.98, 11.46, 8.6], [6.63, 5.91, 3.47], [10.53, 10.63, 7.33], [1.64, 0.02, 10.87], [12.64, 2.75, 9.03], [2.21, 8.15, 7.49], [9.09, 10.7, 13.89], [9.43, 3.57, 12.84]]}}, "density": {"method": "The volume that VASP's r²SCAN+rVV10 gave after the learned potential's quench.", "known_error": "It was about 4% under the measured density in 32 chalcogenide glasses and films.", "g_per_cm3": 4.94}, "thermal_conductivity": {"method": "Calculated by the harmonic theory of Allen and Feldman, in r²SCAN+rVV10 without spin, by our plane-wave PAW DFT code. That relaxed the cell's atoms again at its volume, to 0.003 eV/Å, and found its force constants by perturbation theory, at 300 eV and Γ. They were interpolated to 4×4×4 wavevectors, with the long-ranged forces of the Born charges. A mode's diffusivity sums its couplings to the others by the heat flux, and we gave that sum's delta function a Gaussian's standard deviation of 0.31 meV, which is four spacings of the lower half of the modes. The modes have Bose–Einstein statistics, and the structure is frozen at every temperature. Anharmonicity, the long free paths of sound waves, any electrons' heat and a film's interfaces are left out.", "known_error": "It usually reads low, and it failed its check on changes. For about 35 chalcogenide glasses and films at room temperature, it gave a median of about 0.75 of the measured value, and 0.6 to 1.15 for eight in ten. Most bulk selenides read about 0.7, as did Ge₂Sb₂Te₅, the best-measured film, while one laboratory's films and two Te-rich glasses mostly read high. It followed the changes among bulk Ge–Ga–Se glasses, but among like tellurides it did worse than assuming none. Other temperatures are unchecked, and many such glasses soften or crystallise below 600 K.", "at_300_k_w_per_m_k": 0.125, "along_x_y_and_z_at_300_k_w_per_m_k": [0.105, 0.135, 0.137], "by_temperature_w_per_m_k": {"100 K": 0.117, "150 K": 0.122, "200 K": 0.124, "250 K": 0.125, "300 K": 0.125, "400 K": 0.126, "500 K": 0.126, "600 K": 0.126}}, "dielectric_response": {"method": "Perturbation theory in r²SCAN+rVV10 by our DFT code, on one shifted k-point, with the ions' part from the harmonic modes at Γ. One soft mode can dominate that part in a cell.", "known_error": "These weren't checked against measurements, and defect levels in a quenched cell's gap can inflate them. In 99 chalcogenide cells the electronic constant was a median 6% above that of a method in VASP, and the static one 9%. In this cell, the program warned that the k-points may be too few for this response.", "electronic_dielectric_constant": 11.7, "static_dielectric_constant": 21.1, "mean_born_charges_e": {"Ge": 2.38, "Se": -1.52, "Te": -0.22}}, "run_times": ["r²SCAN+rVV10 relaxation, perturbation theory with a field and Allen–Feldman sums in our DFT code (100 atoms): 2,961 s on 16 vCPUs (AMD EPYC)."]}